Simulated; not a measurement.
{"formula": "Ba5Y2Al2ZrO13", "space_group": "P6_3/mmc", "property": "phonon spectrum", "method": {"name": "harmonic phonons by finite displacements in r²SCAN", "program": "Our DFT code for the forces and phonopy 4.13 for the interpolation, with our own scripts for the force constants and sums", "known_error": "In our tests of r²SCAN, 11 of 136 crystals with a measured structure had an imaginary mode, and in 7 crystals whose lowest mode was at 20i to 73i cm⁻¹, VASP's lay within 9 cm⁻¹ of it."}, "notes": ["The force constants are from frozen waves at 4 distinct wavevectors, on a superlattice that is at least 11 Å across.", "The LO–TO splitting is from Born charges and ε∞ found by perturbation theory in our DFT code with r²SCAN.", "The zone's boundary is listed only where a wave doubles the cell.", "The dispersion's lines are in the reciprocal axes of the conventional cell, and run from Γ up to the wave that doubles the primitive cell. A point with * is interpolated, which is least sure for the lowest branches, and can make a real mode imaginary. At ζ = 0 the longitudinal modes have their shift for that direction. Only the lowest and the highest modes are listed, and … stands for the rest.", "A negative frequency is an imaginary one.", "The remaining notes are on the crystal's structure and ground state.", "The gap in r²SCAN is typically 20 to 30% too narrow, by our tests."], "caution": "Some of these results are doubtful; see the notes after them.", "structure": {"cell": {"a": 5.976, "c": 25.048}, "sites": [["Ba", "2c", "1/3", "2/3", 0.25], ["Ba", "4e", 0, 0, 0.137], ["Ba", "4f", "1/3", "2/3", 0.5412], ["Y", "4f", "1/3", "2/3", 0.104], ["Al", "4f", "1/3", "2/3", 0.6812], ["Zr", "2a", 0, 0, 0], ["O", "2d", "1/3", "2/3", 0.75], ["O", "12k", 0.1621, 0.3242, 0.05], ["O", "12k", 0.4943, 0.9886, 0.6585]], "relaxed_in": "r²SCAN", "starting_structure": "a calculated one from the Materials Project"}, "values": {"has_imaginary_modes": true, "most_imaginary_frequency_cm-1": -117, "most_imaginary_at": "M", "highest_frequency_cm-1": 1019, "optical_frequencies_at_gamma_cm-1": [-116, -116, -108, -108, -103, -102, -83, -81, -41, -41, 5, 5, 36, 38, 42, 42, 50, 50, 62, 62, 65, 65, 67, 67, 67, 71, 71, 71, 71, 79, 82, 86, 86, 86, 86, 88, 90, 90, 90, 93, 96, 103, 103, 111, 111, 112, 112, 113, 113, 118, 118, 122, 122, 128, 139, 139, 160, 173, 197, 212, 212, 214, 214, 214, 218, 218, 226, 226, 236, 236, 237, 237, 262, 262, 266, 269, 269, 271, 271, 277, 279, 281, 281, 296, 296, 301, 301, 332, 332, 333, 333, 348, 360, 370, 399, 411, 416, 417, 417, 417, 417, 421, 437, 440, 440, 440, 440, 508, 508, 508, 508, 536, 536, 536, 536, 562, 562, 623, 688, 740, 743, 743, 743, 743, 743, 744, 744, 744, 744, 777, 785, 809, 810, 1000, 1019], "frequencies_at_zone_boundary_cm-1": {"M": [-117, -111, -76, -71, -54, 9, 48, 54, 60, 60, 60, 62, 62, 63, 64, 65, 67, 69, 70, 70, 70, 71, 71, 72, 75, 79, 80, 83, 83, 85, 87, 89, 92, 96, 98, 100, 102, 105, 124, 126, 127, 130, 130, 135, 139, 152, 152, 156, 157, 157, 166, 168, 173, 177, 182, 184, 187, 188, 196, 197, 200, 202, 205, 206, 213, 213, 216, 217, 217, 218, 230, 230, 231, 231, 233, 238, 239, 247, 253, 256, 257, 258, 260, 272, 272, 280, 295, 297, 304, 305, 307, 312, 339, 353, 364, 366, 367, 372, 384, 391, 408, 410, 418, 418, 442, 442, 442, 444, 473, 473, 503, 503, 513, 515, 539, 539, 558, 559, 594, 595, 603, 603, 724, 725, 733, 735, 743, 743, 743, 743, 783, 783, 810, 812, 819, 822, 989, 989], "L": [-114, -114, -74, -74, -39, -39, 52, 52, 60, 60, 60, 60, 64, 64, 64, 64, 69, 69, 69, 69, 71, 71, 73, 73, 76, 76, 80, 80, 86, 86, 88, 88, 93, 93, 102, 102, 102, 102, 126, 126, 129, 129, 133, 133, 142, 142, 152, 152, 164, 164, 165, 165, 175, 175, 180, 180, 193, 193, 197, 197, 201, 201, 205, 205, 209, 209, 218, 218, 218, 218, 229, 229, 230, 230, 236, 236, 243, 243, 255, 255, 259, 259, 265, 265, 276, 276, 296, 296, 306, 306, 308, 308, 345, 345, 365, 365, 372, 372, 386, 386, 410, 410, 418, 418, 442, 442, 442, 442, 473, 473, 503, 503, 514, 514, 539, 539, 558, 558, 594, 594, 603, 603, 724, 724, 734, 734, 743, 743, 743, 743, 783, 783, 811, 811, 821, 821, 989, 989], "A": [-113, -113, -113, -113, -102, -102, -82, -82, -26, -26, -26, -26, 27, 27, 27, 27, 37, 37, 41, 41, 56, 56, 56, 56, 68, 68, 68, 68, 70, 70, 70, 70, 86, 86, 86, 86, 86, 86, 89, 89, 94, 94, 94, 94, 105, 105, 112, 112, 112, 112, 112, 112, 118, 118, 132, 132, 132, 132, 160, 160, 183, 183, 213, 213, 213, 213, 222, 222, 222, 222, 236, 236, 236, 236, 246, 246, 264, 264, 264, 264, 277, 277, 277, 277, 292, 292, 299, 299, 299, 299, 332, 332, 332, 332, 365, 365, 405, 405, 416, 416, 417, 417, 417, 417, 436, 436, 440, 440, 440, 440, 508, 508, 508, 508, 536, 536, 536, 536, 562, 562, 686, 686, 741, 741, 743, 743, 743, 743, 744, 744, 744, 744, 784, 784, 810, 810, 1019, 1019]}, "dispersion_cm-1": {"(ζ, 0, 0)": {"ζ = 0": [-116, -116, -108, -108, -103, -102, -83, -81, -41, -41, 0, 0, 0, 5, 5, 36, 38, 42, 42, 50, 50, 62, 62, "…", 797, 809, 810, 1000, 1019], "ζ = 1/4*": [-116, -111, -93, -80, -68, -41, -36, -10, 44, 46, 47, 51, 54, 55, 57, "…", 803, 810, 817, 994, 998], "ζ = 5/12*": [-117, -111, -79, -70, -56, -9, 48, 51, 58, 59, 59, 60, 62, 62, 62, "…", 811, 818, 822, 990, 990], "ζ = 1/2": [-117, -111, -76, -71, -54, 9, 48, 54, 60, 60, 60, 62, 62, 63, 64, "…", 812, 819, 822, 989, 989]}, "(ζ, ζ, 0)": {"ζ = 0": [-116, -116, -108, -108, -103, -102, -83, -81, -41, -41, 0, 0, 0, 5, 5, 36, 38, 42, 42, 50, 50, 62, 62, "…", 797, 809, 810, 1000, 1019], "ζ = 1/3*": [-105, -99, -75, -75, 50, 50, 56, 56, 63, 65, 66, 66, 67, 68, 68, 69, 69, 70, 70, 70, 75, 75, 79, 79, "…", 752, 783, 783, 810, 810, 817, 817, 988, 988], "ζ = 1/2": [-117, -111, -76, -71, -54, 9, 48, 54, 60, 60, 60, 62, 62, 63, 64, "…", 812, 819, 822, 989, 989]}, "(0, 0, ζ)": {"ζ = 0": [-116, -116, -108, -108, -103, -102, -83, -81, -41, -41, 0, 0, 0, 5, 5, 36, 38, 42, 42, 50, 50, 62, 62, 65, 65, "…", 783, 785, 809, 810, 1019, 1019], "ζ = 1/4*": [-115, -115, -110, -110, -102, -102, -82, -81, -37, -37, -13, -13, 13, 13, 21, 36, 37, 38, 38, 52, 52, 58, "…", 783, 785, 809, 810, 1019, 1019], "ζ = 1/2": [-113, -113, -113, -113, -102, -102, -82, -82, -26, -26, -26, -26, 27, 27, 27, 27, 37, 37, 41, 41, 56, 56, 56, 56, 68, 68, 68, 68, 70, 70, 70, 70, 86, 86, 86, 86, 86, 86, 89, 89, 94, 94, 94, 94, 105, 105, "…", 743, 743, 743, 743, 744, 744, 744, 744, 784, 784, 810, 810, 1019, 1019]}}, "density_of_states": {"bin_width_cm-1": 100, "percent_of_modes": [22, 19, 19, 8, 7, 7, 1, 8, 3, 1, 0], "percent_imaginary": 4.2}, "mean_frequency_cm-1": null, "zero_point_energy_meV_per_atom": null, "vibrational_entropy_J_per_K_mol_atoms": null, "isochoric_heat_capacity_J_per_K_mol_atoms": null}, "ground_state": {"method": "r²SCAN", "program": "our DFT code", "energy_above_hull_meV_per_atom": 15, "magnetic_order": "none"}, "notes_on_the_results": {"notes": ["There are imaginary modes at 4 of the 4 wavevectors that were calculated. The lowest calculated mode is 117i cm⁻¹ at M. It has 93% of its kinetic energy on O. O moves furthest. So the crystal would distort at 0 K, unless zero-point motion prevents it. Heat can make such a structure stable, which harmonic phonons can't show.", "The optical frequencies at Γ are without the shift of the longitudinal modes, which takes none above the highest.", "The sums over the modes don't count as values, since they need every mode to be real. With every imaginary mode, which is 4.2% of all, taken as a real one of the same size, the sums over the zone give a mean frequency of 295 cm⁻¹, a zero-point energy of 54.8 meV per atom, and at 298 K an entropy of 27.4 and a heat capacity of 20.3 J/(K·mol of atoms). The lowest gap in the spectrum runs from 473 to 503 cm⁻¹."]}, "run_times": {"this_property": ["Our DFT code, r²SCAN single point, 76 runs: from 23 s (46 atoms, 72 k-points) to 2.7 min (92 atoms, 36 k-points) on 16 vCPUs (AMD EPYC), summing to 2.1 h.", "Our DFT code, r²SCAN DFPT permittivity and Born charges with their ground state (46 atoms, 50 k-points, further k-points of its own for the field's response): 41 s on 16 vCPUs (AMD EPYC).", "phonopy, phonon spectrum and thermal properties from given force constants (46 atoms): 10 s on 4 vCPUs (AMD EPYC).", "phonopy, phonon density of states from given force constants (46 atoms): 4 s on 4 vCPUs (AMD EPYC).", "phonopy, phonon dispersion from given force constants (46 atoms): 3 s on 4 vCPUs (AMD EPYC).", "Together these used 33 vCPU-hours."]}}